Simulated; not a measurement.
{"formula": "V3FeCo4", "space_group": "Amm2", "property": "relaxed structure and formation energy", "method": {"name": "r²SCAN", "program": "dft", "known_error": "On magnetic metals in our tests, it missed measured formation enthalpies by 0.08 eV per atom and volumes by 2% on average. Its competing phases and elements may have used any of our builds. Put on one zero, their energies agreed within 0.13 meV per atom in nine of ten, but about one magnetic run in fifty ended in another state."}, "notes": ["A learned potential took the relaxation's first steps, and DFT finished it. No distortion of lower symmetry was looked for, except any that an order of spins or orbitals brings, so the crystal may be unstable against one.", "The hull is built from a list of measured and predicted phases of these elements, in the same method. Most of those were relaxed by a learned potential and then loosely by DFT, which in a few left the potential's cell as it was.", "In our tests the cohesive energies of 22 transition metals missed by 0.4 eV per atom on average, and a compound carries its elements' errors in proportion.", "The states at the Fermi level are averaged over about 0.1 eV.", "A label such as V1 counts that element's sites, in the structure's order.", "The formation energy is relative to bcc V, ferromagnetic bcc Fe and ferromagnetic fcc Co (lower in r²SCAN than its usual form).", "Our list of phases has no other structure of this formula, so none was compared.", "r²SCAN puts the magnetic metals Cr, Fe and Co too low in energy beside many of their compounds, so one that has been made can seem unstable, most of all where that element is among its competing phases. In our tests, the formation energies of CoSb, Co₂P, Zr₂Co, HfCo₂, FeGe, FeSi and Cr₃Si lay about 0.1 to 0.2 eV per atom above measured ones, but those of Pt's alloys with Cr or Fe (CrPt₃, FePt, FePt₃ and Fe₃Pt) lay about as far below.", "r²SCAN can give a metal moments that are too large, or that the real one lacks, and can choose the wrong order."], "caution": "Some of these results are doubtful; see the notes after them.", "values": {"formation_energy_eV_per_atom": -0.018, "energy_above_hull_meV_per_atom": 153, "cohesive_energy_eV_per_atom": 4.72, "band_gap_eV": 0.0, "states_at_fermi_level_per_eV_per_atom": 0.58, "unenhanced_sommerfeld_coefficient_mJ_per_K2_per_mol_of_atoms": 1.38, "density_g_per_cm3": 7.92, "volume_Å3_per_atom": 11.65, "magnetic_order": "ferrimagnetic", "kind_of_order_is_decided_in_this_method": true, "net_moment_μB_per_formula_unit": 3.59, "dimensions_of_bonding": 3, "is_polar": true, "nearest_neighbours_Å": {"V–Fe": 2.39, "V–Co": 2.4, "Co–Co": 2.44}, "neighbours": {"V1": "2 Fe at 2.39 Å, 6 Co (2 at 2.40, 2 at 2.44 and 2 at 2.45 Å) and 4 V at 2.89 Å", "V2": "8 Co at 2.42 to 2.60 Å, 2 Fe at 2.44 and 2.49 Å and 4 V (2 at 2.89 and 2 at 3.13 Å)", "Fe": "6 V (2 at 2.39, 2 at 2.44 and 2 at 2.49 Å) and 7 Co (2 at 2.65, 1 at 2.68 and 4 at 2.76 Å)", "Co1": "6 Co (2 at 2.44, 2 at 2.45 and 2 at 2.65 Å), 4 V at 2.60 Å and 2 Fe at 2.65 Å [cuboctahedron]", "Co2": "6 V (2 at 2.40, 2 at 2.42 and 2 at 2.50 Å), 6 Co (2 at 2.65 and 4 at 2.74 Å) and 1 Fe at 2.68 Å", "Co3": "6 V at 2.44 to 2.53 Å, 4 Co (1 at 2.44, 1 at 2.45 and 2 at 2.74 Å) and 2 Fe at 2.76 Å"}, "shortest_distances_of_other_pairs_Å": {"Fe–Fe": 3.97}, "lowest_mixture_of_other_formulas": [{"formula": "VCo", "space_group": "Pm-3m", "share_of_atoms": 0.75, "formation_energy_eV_per_atom": -0.155, "structure_is_from": "the Materials Project"}, {"formula": "FeCo", "space_group": "Pm-3m", "share_of_atoms": 0.25, "formation_energy_eV_per_atom": -0.219, "structure_is_from": "the Materials Project"}], "energy_above_that_mixture_meV_per_atom": 153}, "structure": {"cell": {"a": 3.97, "b": 7.575, "c": 6.199}, "sites": [["V", "2a", 0, 0, 0], ["V", "4e", 0.5, 0.222, 0.4989], ["Fe", "2b", 0.5, 0, 0.7847], ["Co", "2a", 0, 0, 0.5011], ["Co", "2b", 0.5, 0, 0.2175], ["Co", "4d", 0, 0.2486, 0.2502]], "relaxed_in": "r²SCAN", "before_relaxation": {"source": "a calculated one from the Alexandria database", "space_group": "Pmn2_1", "cell": {"a": 8.159, "b": 4.327, "c": 5.136}, "sites": [["V", "2a", 0, 0.1413, 0], ["V", "4b", 0.2302, 0.477, 0.4953], ["Fe", "2a", 0, 0.6347, 0.2443], ["Co", "2a", 0, 0.1298, 0.4974], ["Co", "2a", 0, 0.6433, 0.7506], ["Co", "4b", 0.2489, 0.0025, 0.7495]]}}, "notes_on_the_results": {"notes": ["The crystal's relaxation moved far from the starting structure.", "The crystal's relaxation began in space group Pmn2_1 with 16 atoms in the primitive cell, and ended within 0.03 Å of the higher symmetry of space group Amm2.", "Against the structure on which the magnetic orders were first compared, the lowest one's relaxation strains the crystal by up to 2.4% and shifts atoms by up to 0.05 Å."]}, "run_times": {"relaxation_and_ground_state": ["The learned potential PET-OMat, first guess at the structure, which DFT may not use (16 atoms): 6 s on 4 vCPUs (AMD EPYC).", "r²SCAN single point (16 atoms, 48 k-points, spin-polarised): 4.7 min on 4 vCPUs (Intel Xeon).", "r²SCAN single point, 5 runs (16 atoms, spin-polarised, light settings): from 3.6 min (180 k-points) to 7.0 min (192 k-points) on 16 vCPUs, summing to 27 min.", "r²SCAN relaxation, 9 runs (16 atoms, spin-polarised): from 27 s (200 k-points, 6 steps) to 7.8 min (224 k-points, 20 steps) on 16 vCPUs, summing to 22 min.", "r²SCAN single point (16 atoms, 180 k-points, light settings): 20 s on 4 vCPUs (Intel Xeon).", "r²SCAN single point, 94 runs (spin-polarised): from 8 s (16 atoms, 200 k-points, light settings) to 3.2 min (16 atoms, 180 k-points, light settings) on 16 vCPUs, summing to 1.7 h.", "r²SCAN single point with band energies (8 atoms, 896 k-points, bands at 382 k-points, spin-polarised): 49 s on 16 vCPUs (Intel Xeon).", "Together these used 40 vCPU-hours."]}}